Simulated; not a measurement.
{"subject": "A step of wet etching: the Al–N bond of Al(OH)₂(H₂O)–NHAl(OH)₂(H₂O), attacked in water by H₃PO₄, with 3 further water molecules", "context": "The cluster is a free molecule that stands for one site of AlN, with no lattice to hold it. A metal starts with at most four neighbours here, fewer than it has in many solids, and so may react far more easily than its film. Its levels include its uptake of water, which is taken to be fast, so they aren't like for like with a nonmetal's. It can take up only the case's own few waters, which it shares with any second metal, so it may still have too few. The etchant is met in hot phosphoric acid. Clusters and etchants are crossed systematically, so this needn't be a workable etch, and one step's rate isn't a film's etch rate.", "cluster_smiles": "[OH][Al]([OH])(<-[OH2])[NH:2][Al:1]([OH])([OH])<-[OH2]", "etchant_smiles": "[OH:3]P(O)(O)=O", "numbered_atoms": "1 is the centre, 2 leaves it, and 3 or an atom like it attacks. Protons on N, O, S and halogens are free to move, so the names are of the starting forms.", "total_charge": 0, "method": {"search": "A learned potential (OrbMol-v2), with a correction for the solvent that we fitted to DFT, searched at random for the complexes, intermediates and saddles, with protons passing directly or by way of the other molecules. It kept only paths on which the named etchant breaks the named bond, though a water may bind the centre too, and which leave the cluster's other bonds whole. So an attack by another of the molecules, on another bond or on a capping group may be faster. It also left out structures with a further bridge to a metal, which can be much lower. Most of that search ran on a quicker network that we taught to copy the potential, which then refined the lowest. A second search tried more of the waters on each metal, and other ways of sharing them and their protons, at the minima and saddles of the likelier paths, and a third did so again at those that then seemed to decide the barrier. DFT converged those that seemed clearly lower, and ωB97M-V chose among them. B3LYP-D4 binds each of a metal's ligands about 10 kJ/mol more weakly than ωB97M-V. That, and its liking for H₃O⁺, were then allowed for in choosing those forms, the paths and the side wells. All structures are closed shells, so no path by way of radicals, or of the solid's own electrons and holes, was searched.", "structures_and_vibrations": "B3LYP-D4 in PySCF, in a C-PCM continuum of water with SMD's radii (but at least 2 Å for metals), then converged the lowest candidates, followed each saddle downhill to both its ends by relaxations in short steps, and gave the vibrations, by differences of its forces. Its basis is def2-SVP on H to F, and def2-TZVP on heavier atoms without the main groups' f functions, with diffuse functions on N, chalcogens and halogens. Every structure, vibration and energy here is from DFT or beyond. ", "energies": "Final energies are single points by PySCF, in the def2-TZVPD basis with density fitting, in SMD's continuum of water at 25 °C, with SMD18's radii for Br and I and at least 2 Å for each metal. Elements past Kr have def2's scalar-relativistic core potentials, and there is no other relativity, no spin–orbit coupling and no counterpoise correction. The second continuum is C-PCM, with 1.2 times the van der Waals radii (1.32 Å for H, and at least 2.4 Å for metals) and no surface tensions. The values in a vacuum are on the same structures. There most ions with two or more negative charges don't bind their last electrons, which only the basis holds in. CCSD(T) is a composite estimate of its basis limit in a vacuum, with ωB97M-V's solvation energy added: Hartree–Fock in quadruple zeta, MP2's correlation extrapolated from triple and quadruple zeta (both by PySCF), and Psi4's DLPNO-CCSD(T) less its local MP2 in triple zeta, with its normal cut-offs, but for a tight one on pairs and looser ones on triples. The bases are jun-cc-pV(n+d)Z for H, B to F and Al to Cl, cc-pwCVnZ for the d block, and aug-cc-pwCVnZ less its highest diffuse shell for the heavier p block, with core potentials from Cu on. The d block's outer cores and the heavier p block's d shells are correlated, and other cores are frozen. On 14 small reactions of ours, the local approximation was 0.014 eV (0.6% of their mean size) from canonical CCSD(T) on average, and at most 0.04 eV (3%), and bound every complex a little too weakly.", "charges_and_bond_orders": "Charges, Wiberg's bond orders (both in intrinsic atomic orbitals) and frontier levels are ωB97M-V's in SMD. Atoms are numbered by their lines in that point's own structure, and angles are in degrees.", "free_energies": "A free energy adds to each method's energy the zero-point and thermal terms of a rigid rotor and harmonic oscillator, with Grimme's free-rotor entropy for soft modes, at 1 mol/L. Each state is the lowest arrangement that was found for it, with no symmetry number or entropy of conformers, so values are for one bond. Changes of conformer and of hydrogen bonds, the moves of protons away from an intermediate's centre or within the reactants' and products' complexes, and a metal's uptake of water are all taken to be fast.", "barriers_and_rates": "The barrier is the largest rise in free energy along the path, from the separate reactants, their complex, or any intermediate that is reached before that rise's top. B3LYP-D4, with estimated thermal terms, judges which minima off the path are so reached. But where such a minimum seemed deep enough to raise the barrier, and its way in lay within about 30 kJ/mol of that top, ωB97M-V at 25 °C settles it for all methods. Every method's barrier is along the path that is lowest by ωB97M-V, which needn't be its own lowest. Rates are Eyring's, with no tunnelling or recrossing. The continuum is that of pure water at 25 °C at every temperature, which is a rough stand-in for a hot or concentrated bath, and its own entropy is counted in the energy. Bringing molecules together costs a gas's entropy here, so a barrier from the separate reactants probably grows too fast with temperature, by roughly 15 kJ/mol in 100 K, and these rates give no reliable activation energy."}, "known_errors": "These calculations missed their check against measurements, in every method. On 31 measured rates of molecules in water, ωB97M-V's barriers are 13 kJ/mol (17%) off on average, which is over a hundredfold in rate. It orders 49 of 53 clearly different pairs of molecules' rates rightly, but its differences are about as far off as the measured ones are large. Against 19 etch rates of Si, Ge and their compounds, each taken as one site's barrier, it's 27 kJ/mol (30%) off, and orders only 16 of 21 clear pairs rightly, so it doesn't predict selectivities. Its 22 activation energies are 30 kJ/mol (51%) too low on average. No molecule tested an oxidation, fluoride's attack on Si, or any bond of Si or Ge but Si–O, and nothing tested HfO₂, ZrO₂, a low-k film or any III–V compound but AlN. For metals, ωB97M-V's barriers are 15 kJ/mol (29%) too low on average for eight exchanges on dissolved Al and Ga. Against nine etch rates of metals' oxides they are 44 (54%) too low, and order only 8 of 14 clear pairs rightly. In our own tests, three new searches in place of the one, with an earlier and less thorough way of following them up, moved 102 barriers by 4 kJ/mol (6%) on average, 13 of them by over 10, and by at most 26. Converging and vibrating the structures again in a triple-zeta basis on every atom moved 21 smaller cases' barriers by 1.2 kJ/mol (1.4%) on average, and by at most 4. The forces leave out the grid's response. Adding it, on a finer grid, moved 34 structures' free energies by 0.3 kJ/mol on average (0.4% of a typical barrier), and by at most 3.", "separate_reactants": {"about": "The zero of every level is the cluster alone at 1 mol/L, and the etchant together with its waters at 1 mol/L, each in the continuum. The cluster's form has NH₂(Al)(Al) and OH(Al) in place of the named form's NH(Al)(Al) and OH₂(Al), since none was found that is clearly lower by ωB97M-V. Its metal has taken up no more water there, so the other levels include any that it then binds.", "cluster": {"centre": "Al6", "centre's_charge": 1.55, "centre's_neighbours": [{"atoms": "Al6–N5", "group": "NH₂(Al), which leaves", "length_ang": 1.929, "bond_order": 0.43, "charge": -1.07, "hydrogen_bonds_accepted": 0}, {"atoms": "Al6–O7", "group": "OH", "length_ang": 1.746, "bond_order": 0.65, "charge": -0.99, "hydrogen_bonds_accepted": 0, "angle_from_the_leaving_atom": 110}, {"atoms": "Al6–O8", "group": "OH", "length_ang": 1.745, "bond_order": 0.66, "charge": -0.99, "hydrogen_bonds_accepted": 0, "angle_from_the_leaving_atom": 112}, {"atoms": "Al6–O9", "group": "OH", "length_ang": 1.787, "bond_order": 0.53, "charge": -0.9, "hydrogen_bonds_accepted": 1, "angle_from_the_leaving_atom": 99}], "highest_filled_eV": -10.821, "lowest_empty_eV": 0.446}, "etchant_with_its_waters": {"molecules": "H₃PO₄ + 3 H₂O", "highest_filled_eV": -11.023, "imaginary_modes_counted_as_real_per_cm": ["14i"]}}, "mechanism": "binding first: the metal takes a new group, beside its waters or in place of one, and the bond breaks afterwards", "lowest_path_found": [{"point": "the reactants' complex", "molecules": "Al₂H₁₄NO₈⁺ + H₂PO₄⁻ + H₂O", "free_energy_at_25_C_kJ_per_mol": {"ωB97M-V": -31.7, "PBE0-D3(BJ)": -29.3, "r²SCAN-D4": -38.6, "LC-ωPBE-D3(BJ)": -29.4, "ωB97M-V in C-PCM": -32.2}, "energy_without_thermal_terms_by_ωB97M-V_kJ_per_mol": -126.3, "centre": "Al6", "centre's_charge": 1.46, "centre's_neighbours": [{"atoms": "Al6–N5", "group": "NH₂(Al), which leaves", "length_ang": 1.997, "bond_order": 0.41, "charge": -1.05, "hydrogen_bonds_accepted": 0}, {"atoms": "Al6–O7", "group": "OH₂", "length_ang": 1.961, "bond_order": 0.36, "charge": -0.73, "hydrogen_bonds_accepted": 0, "angle_from_the_leaving_atom": 87}, {"atoms": "Al6–O8", "group": "OH₂", "length_ang": 1.937, "bond_order": 0.38, "charge": -0.73, "hydrogen_bonds_accepted": 0, "angle_from_the_leaving_atom": 93}, {"atoms": "Al6–O9", "group": "OH", "length_ang": 1.797, "bond_order": 0.57, "charge": -1.01, "hydrogen_bonds_accepted": 0, "angle_from_the_leaving_atom": 98}, {"atoms": "Al6–O16", "group": "OH₂", "length_ang": 1.995, "bond_order": 0.34, "charge": -0.71, "hydrogen_bonds_accepted": 0, "angle_from_the_leaving_atom": 170}, {"atoms": "Al6–O17", "group": "OH₂", "length_ang": 1.998, "bond_order": 0.31, "charge": -0.69, "hydrogen_bonds_accepted": 0, "angle_from_the_leaving_atom": 91}]}, {"point": "saddle 1", "what": "Between the two ends of its descents, Al6–O14 forms.", "unstable_mode_per_cm": "97i", "that_mode_mostly_changes": ["Al6–O14"], "free_energy_at_25_C_kJ_per_mol": {"ωB97M-V": -12.8, "PBE0-D3(BJ)": -6.2, "r²SCAN-D4": -19.3, "LC-ωPBE-D3(BJ)": -11.1, "ωB97M-V in C-PCM": -23.4}, "energy_without_thermal_terms_by_ωB97M-V_kJ_per_mol": -106.6, "centre": "Al6", "centre's_charge": 1.48, "centre's_neighbours": [{"atoms": "Al6–N5", "group": "NH₂(Al), which leaves", "length_ang": 1.909, "bond_order": 0.47, "charge": -1.04, "hydrogen_bonds_accepted": 0}, {"atoms": "Al6–O7", "group": "OH", "length_ang": 1.75, "bond_order": 0.67, "charge": -0.98, "hydrogen_bonds_accepted": 0, "angle_from_the_leaving_atom": 120}, {"atoms": "Al6–O8", "group": "OH", "length_ang": 1.8, "bond_order": 0.5, "charge": -0.88, "hydrogen_bonds_accepted": 2, "angle_from_the_leaving_atom": 109}, {"atoms": "Al6–O9", "group": "OH", "length_ang": 1.809, "bond_order": 0.52, "charge": -0.93, "hydrogen_bonds_accepted": 1, "angle_from_the_leaving_atom": 98}, {"atoms": "Al6–O14", "group": "O(P)", "length_ang": 2.579, "bond_order": 0.17, "charge": -1.05, "hydrogen_bonds_accepted": 0, "angle_from_the_leaving_atom": 78}], "other_imaginary_modes_counted_as_real_per_cm": ["14i"]}, {"point": "intermediate 1", "what": "an intermediate with the bond whole, and a new group other than water on the metal", "molecules": "Al₂H₁₄PNO₁₁ + 2 H₂O", "free_energy_at_25_C_kJ_per_mol": {"ωB97M-V": -61.5, "PBE0-D3(BJ)": -59.1, "r²SCAN-D4": -68.9, "LC-ωPBE-D3(BJ)": -61.9, "ωB97M-V in C-PCM": -74.5}, "energy_without_thermal_terms_by_ωB97M-V_kJ_per_mol": -147.3, "centre": "Al6", "centre's_charge": 1.44, "centre's_neighbours": [{"atoms": "Al6–N5", "group": "NH₂(Al), which leaves", "length_ang": 1.999, "bond_order": 0.41, "charge": -1.04, "hydrogen_bonds_accepted": 0}, {"atoms": "Al6–O7", "group": "OH", "length_ang": 1.85, "bond_order": 0.48, "charge": -0.91, "hydrogen_bonds_accepted": 1, "angle_from_the_leaving_atom": 95}, {"atoms": "Al6–O8", "group": "OH₂", "length_ang": 1.985, "bond_order": 0.34, "charge": -0.72, "hydrogen_bonds_accepted": 0, "angle_from_the_leaving_atom": 173}, {"atoms": "Al6–O9", "group": "OH₂", "length_ang": 1.963, "bond_order": 0.35, "charge": -0.73, "hydrogen_bonds_accepted": 0, "angle_from_the_leaving_atom": 89}, {"atoms": "Al6–O13", "group": "O(P)", "length_ang": 1.855, "bond_order": 0.45, "charge": -1.01, "hydrogen_bonds_accepted": 0, "angle_from_the_leaving_atom": 95}, {"atoms": "Al6–O17", "group": "OH₂", "length_ang": 1.994, "bond_order": 0.34, "charge": -0.7, "hydrogen_bonds_accepted": 0, "angle_from_the_leaving_atom": 92}]}, {"point": "saddle 2", "what": "Between the two ends of its descents, Al6–N5 breaks.", "unstable_mode_per_cm": "94i", "that_mode_mostly_changes": ["N5–Al6"], "free_energy_at_25_C_kJ_per_mol": {"ωB97M-V": -3.1, "PBE0-D3(BJ)": -9.0, "r²SCAN-D4": -15.2, "LC-ωPBE-D3(BJ)": -1.3, "ωB97M-V in C-PCM": -14.6}, "energy_without_thermal_terms_by_ωB97M-V_kJ_per_mol": -74.4, "centre": "Al6", "centre's_charge": 1.55, "centre's_neighbours": [{"atoms": "Al6–N5", "group": "NH₂(Al), which leaves", "length_ang": 3.097, "bond_order": 0.09, "charge": -1.08, "hydrogen_bonds_accepted": 0}, {"atoms": "Al6–O7", "group": "OH", "length_ang": 1.747, "bond_order": 0.62, "charge": -0.94, "hydrogen_bonds_accepted": 1, "angle_from_the_leaving_atom": 73}, {"atoms": "Al6–O8", "group": "OH₂", "length_ang": 1.851, "bond_order": 0.42, "charge": -0.73, "hydrogen_bonds_accepted": 0, "angle_from_the_leaving_atom": 170}, {"atoms": "Al6–O9", "group": "OH", "length_ang": 1.752, "bond_order": 0.59, "charge": -0.92, "hydrogen_bonds_accepted": 1, "angle_from_the_leaving_atom": 83}, {"atoms": "Al6–O13", "group": "O(P)", "length_ang": 1.746, "bond_order": 0.53, "charge": -1.01, "hydrogen_bonds_accepted": 0, "angle_from_the_leaving_atom": 78}]}, {"point": "the products' complex", "molecules": "AlH₄PO₇²⁻ + AlH₁₂NO₅²⁺ + H₂O", "free_energy_at_25_C_kJ_per_mol": {"ωB97M-V": -110.0, "PBE0-D3(BJ)": -105.4, "r²SCAN-D4": -121.3, "LC-ωPBE-D3(BJ)": -109.3, "ωB97M-V in C-PCM": -120.5}, "energy_without_thermal_terms_by_ωB97M-V_kJ_per_mol": -198.6, "centre": "Al6", "centre's_charge": 1.53, "centre's_neighbours": [{"atoms": "Al6–N5", "group": "NH₃(Al), which leaves", "length_ang": 6.013, "bond_order": 0, "charge": -0.8, "hydrogen_bonds_accepted": 0}, {"atoms": "Al6–O7", "group": "OH", "length_ang": 1.772, "bond_order": 0.55, "charge": -0.94, "hydrogen_bonds_accepted": 1}, {"atoms": "Al6–O8", "group": "OH", "length_ang": 1.746, "bond_order": 0.65, "charge": -0.99, "hydrogen_bonds_accepted": 0}, {"atoms": "Al6–O9", "group": "OH", "length_ang": 1.768, "bond_order": 0.56, "charge": -0.92, "hydrogen_bonds_accepted": 1}, {"atoms": "Al6–O13", "group": "O(P)", "length_ang": 1.78, "bond_order": 0.52, "charge": -1.03, "hydrogen_bonds_accepted": 0}]}], "barrier": {"at_25_C_kJ_per_mol": {"ωB97M-V": 58.4, "PBE0-D3(BJ)": 50.1, "r²SCAN-D4": 53.8, "LC-ωPBE-D3(BJ)": 60.7, "ωB97M-V in C-PCM": 60.0}, "range_over_the_methods_kJ_per_mol": 10.6, "that_range_as_percent_of_ωB97M-V's_barrier": 18, "by_ωB97M-V_it_runs": "from intermediate 1 to saddle 2", "its_parts_by_ωB97M-V_kJ_per_mol": {"energy_in_a_vacuum": -36.4, "the_continuum": 109.3, "zero_point_energy": -11.7, "thermal_enthalpy": 1.3, "minus_T_times_entropy": -4.1}, "the_same_rise_by_the_structures'_B3LYP-D4_kJ_per_mol": 48.3}, "rates": [{"celsius": 25, "barrier_by_ωB97M-V_kJ_per_mol": 58.4, "log10_of_the_rate_per_second_with_1_mol_per_L_of_etchant": {"ωB97M-V": 2.6, "PBE0-D3(BJ)": 4.0, "r²SCAN-D4": 3.4, "LC-ωPBE-D3(BJ)": 2.2, "ωB97M-V in C-PCM": 2.3}}, {"celsius": 80, "barrier_by_ωB97M-V_kJ_per_mol": 58.0, "log10_of_the_rate_per_second_with_1_mol_per_L_of_etchant": {"ωB97M-V": 4.3, "PBE0-D3(BJ)": 5.5, "r²SCAN-D4": 5.0, "LC-ωPBE-D3(BJ)": 3.9, "ωB97M-V in C-PCM": 4.0}}, {"celsius": 160, "barrier_by_ωB97M-V_kJ_per_mol": 57.7, "log10_of_the_rate_per_second_with_1_mol_per_L_of_etchant": {"ωB97M-V": 6.0, "PBE0-D3(BJ)": 7.0, "r²SCAN-D4": 6.5, "LC-ωPBE-D3(BJ)": 5.7, "ωB97M-V in C-PCM": 5.8}}], "net_reaction": {"about": "That bond's reaction with the neutral reagent, between separate molecules in the continuum with no explicit water, each at 1 mol/L but for water, which is pure. The form of [OH][Al]([OH])(<-[OH2])[NH][Al]([OH])([OH])<-[OH2] that is used has NH₂(Al)(Al) and OH(Al) in place of the named form's NH(Al)(Al) and OH₂(Al), since none was found that is clearly lower by ωB97M-V. The form of [NH2][Al]([OH])([OH])<-[OH2] that is used has NH₃(Al) and OH(Al) in place of the named form's NH₂(Al) and OH₂(Al), since none was found that is clearly lower by ωB97M-V. Against eight measured equilibria, ωB97M-V's net reactions are 28 kJ/mol (109%) too favourable for the four in which HF replaces a borate's OH, and 6 (47%) off on average for the rest.", "smiles": "O=P(O)(O)O + [OH][Al]([OH])(<-[OH2])[NH][Al]([OH])([OH])<-[OH2] >> O=P(O)(O)[O][Al]([OH])([OH])<-[OH2] + [NH2][Al]([OH])([OH])<-[OH2]", "free_energy_at_25_C_kJ_per_mol": {"ωB97M-V": -73.1, "PBE0-D3(BJ)": -68.0, "r²SCAN-D4": -70.6, "LC-ωPBE-D3(BJ)": -70.5, "CCSD(T)": -77.5, "ωB97M-V in C-PCM": -72.9}, "energy_without_thermal_terms_by_ωB97M-V_kJ_per_mol": -74.7}, "starts_in_the_search": 9816, "series": ["M(OH)₂(H₂O)–NHM(OH)₂(H₂O), in which what changes is the element M", "Al(OH)₂(H₂O)–NHAl(OH)₂(H₂O) with each etchant"], "structures_ang": {"the separate cluster": ["O 1.614 1.136 1.628", "Al 1.517 0.508 0.015", "O 2.827 0.975 -1.020", "O 1.413 -1.341 0.063", "N -0.236 0.937 -0.591", "Al -1.730 -0.054 0.120", "O -2.126 0.526 1.719", "O -3.175 0.139 -0.840", "O -1.031 -1.698 0.063", "H 2.448 1.080 2.113", "H 1.915 -1.864 -0.584", "H -0.255 0.839 -1.614", "H 0.401 -1.661 0.070", "H -0.409 1.936 -0.425", "H -1.412 0.585 2.367", "H -3.188 -0.247 -1.725", "H -1.440 -2.419 0.561", "H 2.867 0.623 -1.920"], "the reactants' complex": ["O -3.749 0.089 -1.765", "Al -2.100 0.092 -1.209", "O -0.941 0.996 -2.211", "O -1.361 -1.518 -0.989", "N -2.003 0.870 0.517", "Al -0.261 0.975 1.486", "O -0.148 -0.974 1.296", "O 0.728 1.297 -0.148", "O -0.353 2.700 1.979", "O 1.147 -0.152 -3.343", "P 1.967 -1.166 -2.419", "O 3.052 -1.783 -3.235", "O 0.924 -2.311 -2.023", "O 2.401 -0.431 -1.156", "O 2.492 -1.429 1.267", "O 1.495 0.750 2.406", "O -1.160 0.548 3.219", "H -3.949 -0.255 -2.646", "H -1.264 1.744 -2.733", "H 1.411 0.623 -0.464", "H 0.061 -1.984 -1.621", "H -2.356 1.832 0.475", "H 0.757 -1.373 1.317", "H 0.156 1.421 -0.950", "H 0.127 3.312 1.408", "H -0.998 1.170 3.947", "H 0.347 0.281 -2.912", "H -1.040 -0.345 3.580", "H 3.116 -2.142 1.466", "H 2.598 -1.176 0.305", "H 2.036 1.554 2.434", "H -2.667 0.388 1.131", "H 2.080 0.006 2.101", "H -0.596 -1.324 0.472", "H -1.950 -2.286 -0.982"], "saddle 1": ["O 1.994 -0.713 -2.179", "Al 1.112 -0.358 -0.632", "O 0.005 -1.957 -0.816", "O 2.109 1.296 -0.313", "N 0.288 -0.032 1.138", "Al -0.644 1.587 1.533", "O -1.208 1.899 3.159", "O -1.632 2.051 0.101", "O 0.736 2.737 1.319", "O -2.487 -1.897 -0.187", "P -3.194 -0.778 0.532", "O -4.632 -1.394 0.909", "O -3.563 0.405 -0.480", "O -2.515 -0.177 1.730", "O 2.517 -1.413 0.296", "O -0.243 0.683 -1.616", "O 4.065 -2.221 -1.715", "H 1.814 -0.128 -2.926", "H 0.075 -2.389 -1.681", "H 1.657 1.971 0.312", "H 2.432 1.771 -1.093", "H -0.312 -0.817 1.398", "H -1.946 1.335 3.430", "H -1.663 2.995 -0.108", "H 1.235 2.982 2.110", "H 2.234 -2.101 0.919", "H -0.985 -1.921 -0.574", "H -5.206 -0.781 1.399", "H -2.916 1.164 -0.335", "H 1.061 -0.070 1.811", "H 3.203 -1.821 -0.304", "H -0.822 0.166 -2.197", "H -0.841 1.276 -1.060", "H 4.902 -1.737 -1.774", "H 3.369 -1.612 -2.107"], "intermediate 1": ["O -0.609 2.021 -1.838", "Al 0.727 2.437 -0.747", "O 2.258 2.020 -1.543", "O 0.678 4.108 -0.214", "N 0.454 1.396 0.814", "Al -0.237 -0.475 0.677", "O 1.086 -1.212 1.741", "O -1.141 -2.239 0.574", "O -1.737 0.178 -0.407", "O 2.831 -1.583 -0.011", "P 1.980 -1.433 -1.337", "O 2.729 -0.380 -2.241", "O 0.626 -0.844 -0.923", "O 1.890 -2.726 -2.090", "O -0.451 -3.876 -1.385", "O -3.532 1.175 1.446", "O -1.404 -0.229 2.275", "H -0.401 1.770 -2.749", "H 3.058 2.463 -1.226", "H -0.869 -2.869 -0.163", "H 0.798 4.802 -0.875", "H -0.164 1.922 1.441", "H 1.381 -0.681 2.492", "H -1.113 -2.752 1.396", "H -1.408 0.881 -1.057", "H -2.494 0.575 0.079", "H 2.204 -1.447 0.824", "H 2.575 0.599 -1.952", "H 1.344 1.355 1.321", "H -0.282 -4.775 -1.065", "H 0.433 -3.532 -1.685", "H -3.587 2.133 1.591", "H -4.432 0.837 1.579", "H -2.219 0.326 2.165", "H -0.970 0.053 3.095"], "saddle 2": ["O 1.969 2.020 -1.166", "Al 0.727 2.679 -0.069", "O 0.798 4.413 0.153", "O -0.797 2.313 -1.058", "N 0.625 1.800 1.517", "Al -1.390 -0.477 0.925", "O -0.969 -0.589 2.617", "O -2.361 -2.037 0.701", "O -2.382 0.842 0.337", "O 2.199 -1.264 0.357", "P 1.146 -1.334 -0.817", "O 1.715 -0.356 -1.902", "O -0.176 -0.743 -0.302", "O 0.985 -2.707 -1.387", "O -0.483 0.921 -3.280", "O -1.360 -3.840 -0.772", "O 1.262 -2.144 2.620", "H 2.890 2.239 -0.969", "H 0.624 4.983 -0.608", "H -1.984 -2.795 0.100", "H -0.683 1.838 -1.937", "H 0.456 2.340 2.366", "H -0.580 0.239 2.939", "H -2.847 -2.431 1.442", "H -1.496 1.789 -0.533", "H -2.966 1.311 0.949", "H 1.871 -1.618 1.253", "H 1.864 0.639 -1.579", "H 1.349 1.114 1.726", "H -0.190 1.431 -4.051", "H 0.285 0.368 -3.031", "H -1.870 -3.963 -1.588", "H -0.482 -3.459 -1.056", "H 0.433 -1.602 2.722", "H 1.817 -1.919 3.382"], "the products' complex": ["O 1.449 1.244 0.048", "Al -0.463 1.336 0.217", "O -0.519 3.104 -0.221", "O -0.553 -0.476 0.799", "N -0.279 1.836 2.168", "Al 0.401 -2.754 -1.656", "O -1.131 -2.425 -0.830", "O 0.387 -4.137 -2.722", "O 0.612 -1.251 -2.564", "O 3.692 -2.888 1.074", "P 2.406 -2.042 0.588", "O 1.487 -1.791 1.764", "O 1.714 -2.953 -0.472", "O 2.980 -0.796 -0.050", "O -0.644 0.775 -1.635", "O -2.444 1.291 0.345", "O -2.918 3.898 0.542", "H 2.052 0.415 -0.008", "H -0.433 3.288 -1.165", "H 0.514 -5.014 -2.337", "H -0.878 -1.189 0.160", "H 0.091 2.784 2.279", "H -1.567 -3.155 -0.369", "H -1.166 1.811 2.678", "H -1.958 3.791 0.268", "H 1.494 -1.029 -2.892", "H 3.467 -3.712 1.536", "H 1.880 1.969 -0.427", "H 0.359 1.215 2.674", "H -1.553 0.687 -1.960", "H -0.118 -0.027 -2.002", "H -2.851 0.658 0.956", "H -2.850 2.187 0.511", "H -2.894 4.260 1.441", "H 0.231 -0.910 1.262"]}, "run_times": ["search by a learned potential (OrbMol-v2) plus a model of solvation (35 atoms): 1,003 s on 32 vCPUs (AMD EPYC).", "convergence of saddles, with the descents to their ends, by B3LYP-D4 in C-PCM water, in PySCF, 3 runs (35 atoms): 967 to 1,562 s each on 16 vCPUs (AMD EPYC, Intel Xeon).", "relaxation of the lowest candidates by B3LYP-D4 in C-PCM water, in PySCF, 6 runs (35 atoms): 245 to 1,690 s each on 16 vCPUs (AMD EPYC, Intel Xeon).", "search by a learned potential (OrbMol-v2) plus a model of solvation, 11 runs (11 to 35 atoms): 48 to 1,611 s each on 16 vCPUs (AMD EPYC, Intel Xeon).", "vibrations by B3LYP-D4 in C-PCM water, in PySCF, 7 runs (35 atoms): 1,475 to 2,112 s each on 32 vCPUs (AMD EPYC, Intel Xeon).", "def2-TZVPD single points in PySCF, in four functionals in SMD water, and in ωB97M-V also in C-PCM and a vacuum, 9 runs (35 atoms): 1,437 to 2,462 s each on 8 vCPUs (AMD EPYC, Intel Xeon).", "relaxation of the lowest candidates by B3LYP-D4 in C-PCM water, in PySCF, 2 runs (15 to 18 atoms): 235 to 295 s each on 8 vCPUs (AMD EPYC, Intel Xeon).", "vibrations by B3LYP-D4 in C-PCM water, in PySCF, 4 runs (15 to 18 atoms): 205 to 231 s each on 16 vCPUs (AMD EPYC).", "relaxation of the lowest candidates by B3LYP-D4 in C-PCM water, in PySCF, 4 runs (8 to 17 atoms): 66 to 276 s each on 4 vCPUs (AMD EPYC, Intel Xeon).", "def2-TZVPD single points in PySCF, in four functionals in SMD water, and in ωB97M-V also in C-PCM and a vacuum, 6 runs (8 to 18 atoms): 117 to 391 s each on 4 vCPUs (AMD EPYC, Intel Xeon).", "search by a learned potential (OrbMol-v2) plus a model of solvation (8 atoms): 161 s on 4 vCPUs (AMD EPYC).", "vibrations by B3LYP-D4 in C-PCM water, in PySCF, 2 runs (8 to 11 atoms): 79 to 144 s each on 4 vCPUs (AMD EPYC, Intel Xeon)."]}